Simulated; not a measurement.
{"formula": "ZnCrTiS4", "space_group": "Imma", "property": "electric field gradients and quadrupole couplings", "method": {"name": "r²SCAN", "program": "dft", "known_error": "In our tests on 74 crystals, none a known magnet or with a U, 83 quadrupole couplings lay typically 10% from the measured ones, but small ones can be far off, and in four salts with nearly degenerate d orbitals Fe's Mössbauer splittings were mostly 1.6 to 3 times too large."}, "notes": ["The gradients are for atoms at rest. Vzz is the tensor's principal value of largest size. A coupling is the size of eQVzz/h, for the isotope's tabulated quadrupole moment Q (Stone, IAEA, INDC(NDS)-0833, 2021). A site's number counts its element's sites in the structure's order.", "The remaining notes are on the crystal's structure and ground state.", "r²SCAN can choose the wrong magnetic order, or give one to a crystal that really has none."], "caution": "Some of these results are doubtful; see the notes after them.", "structure": {"cell": {"a": 7.081, "b": 7.216, "c": 10.08}, "sites": [["Zn", "4e", 0, 0.25, 0.6279], ["Cr", "4a", 0, 0, 0], ["Ti", "4c", 0.25, 0.25, 0.25], ["S", "8h", 0, 0.012, 0.2405], ["S", "8i", 0.2301, 0.25, 0.0049]], "relaxed_in": "r²SCAN", "starting_structure": "a calculated one from the Alexandria database"}, "values": {"sites": {"Zn": {"Vzz_1e21_V_per_m2": 0.54, "asymmetry": 0.41, "isotope": "67Zn", "quadrupole_coupling_size_MHz": 1.59, "highest_NQR_line_MHz": 0.462}, "Cr": {"Vzz_1e21_V_per_m2": -0.52, "asymmetry": 0.47, "isotope": "53Cr", "quadrupole_coupling_size_MHz": 1.88, "highest_NQR_line_MHz": 0.973}, "Ti": {"Vzz_1e21_V_per_m2": -6.28, "asymmetry": 0.1, "isotope": "49Ti", "quadrupole_coupling_size_MHz": 37.5, "highest_NQR_line_MHz": 8.03}, "S1": {"Vzz_1e21_V_per_m2": 3.79, "asymmetry": 0.91, "isotope": "33S", "quadrupole_coupling_size_MHz": 6.36, "highest_NQR_line_MHz": 3.59}, "S2": {"Vzz_1e21_V_per_m2": -4.44, "asymmetry": 0.5, "isotope": "33S", "quadrupole_coupling_size_MHz": 7.46, "highest_NQR_line_MHz": 3.88}}}, "ground_state": {"method": "r²SCAN", "program": "dft", "energy_above_hull_meV_per_atom": 35, "magnetic_order": "antiferromagnetic", "kind_of_order_is_decided_in_this_method": false}, "notes_on_the_results": {"notes": ["The gradients are those of the magnetic state, whose order, uneven filling of the orbitals or slight distortion can give a site a gradient or an asymmetry that the structure's symmetry forbids. Where it makes a site's atoms differ, the largest is given. Vzz runs from +0.26 to +0.54 at Zn, from −6.28 to −5.78 at Ti, from +3.63 to +3.79 at S1 and from −4.44 to −4.26 at S2. An NQR line leaves out the hyperfine field of that order, which would split it.", "Where the asymmetry is near 1, Vzz's sign and axis say little.", "The remaining notes are on the crystal's structure and ground state.", "The magnetic order is undecided, since the lowest states are too close to rank with confidence.", "In its magnetic order, a distortion strains the crystal by up to 0.3% and shifts atoms by up to 0.04 Å, which is averaged out in the structure that is given.", "Calculated moments can open a gap as narrow as this crystal's in one that is really a metal, as r²SCAN's do in TaSe₂, though a real gap may also be wider."]}, "run_times": {"this_property": ["r²SCAN single point with electric field gradients, 2 runs (28 atoms, spin-polarised): 95 s (108 k-points) and 2.3 min (196 k-points) on 16 vCPUs (AMD EPYC)."]}}